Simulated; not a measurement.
{"formula": "FeSb2O6", "space_group": "P4_2/mnm", "property": "relaxed structure and formation energy", "method": {"name": "r²SCAN", "program": "dft", "known_error": "On oxides and halides in our tests, it missed measured formation enthalpies by 0.07 eV per atom and volumes by 1% on average. Its competing phases and elements may have used any of our builds. Put on one zero, their energies agreed within 0.13 meV per atom in nine of ten, but about one magnetic run in fifty ended in another state."}, "notes": ["A learned potential took the relaxation's first steps, and DFT finished it. No distortion of lower symmetry was looked for, except any that an order of spins or orbitals brings, so the crystal may be unstable against one.", "The values with spin–orbit coupling rest on a further run, with no atom moved and the spins started along c. All the others leave it out.", "The hull is built from a list of measured and predicted phases of these elements, in the same method. Most of those were relaxed by a learned potential and then loosely by DFT, which in a few left the potential's cell as it was.", "In our tests the cohesive energies of 22 transition metals missed by 0.4 eV per atom on average, and a compound carries its elements' errors in proportion.", "The states at the Fermi level are averaged over about 0.1 eV.", "A label such as O1 counts that element's sites, in the structure's order.", "Without a U, r²SCAN can turn an insulating oxide or halide with moments into a metal.", "r²SCAN can give a metal moments that are too large, or that the real one lacks, and can choose the wrong order."], "caution": "Some of these results are doubtful; see the notes after them.", "structure": {"cell": {"a": 4.685, "c": 9.411}, "sites": [["Fe", "2a", 0, 0, 0], ["Sb", "4e", 0, 0, 0.3324], ["O", "4f", 0.3099, 0.3099, 0], ["O", "8j", 0.3022, 0.3022, 0.3283]], "relaxed_in": "r²SCAN", "before_relaxation": {"source": "a calculated one from the Materials Project", "space_group": "P4_2/mnm", "cell": {"a": 4.681, "c": 9.406}, "sites": [["Fe", "2a", 0, 0, 0], ["Sb", "4e", 0, 0, 0.3324], ["O", "4f", 0.3098, 0.3098, 0], ["O", "8j", 0.3026, 0.3026, 0.3285]]}}, "values": {"formation_energy_eV_per_atom": -1.555, "energy_above_hull_meV_per_atom": 16, "cohesive_energy_eV_per_atom": 4.53, "band_gap_eV": 0.0, "states_at_fermi_level_per_eV_per_atom": 0.18, "unenhanced_sommerfeld_coefficient_mJ_per_K2_per_mol_of_atoms": 0.42, "density_g_per_cm3": 6.36, "volume_Å3_per_atom": 11.48, "magnetic_order": "ferromagnetic", "kind_of_order_is_decided_in_this_method": false, "net_moment_μB_per_formula_unit": 4.13, "formation_energy_with_spin_orbit_eV_per_atom": -1.545, "band_gap_with_spin_orbit_eV": 0.0, "states_at_fermi_level_with_spin_orbit_per_eV_per_atom": 0.17, "dimensions_of_bonding": 3, "is_polar": false, "nearest_neighbours_Å": {"Sb–O": 2.0, "Fe–O": 2.05}, "neighbours": {"Fe": "6 O (2 at 2.05 and 4 at 2.08 Å) [FeO₆ octahedron, angles 78 to 102°]", "Sb": "6 O (4 at 2.00 and 2 at 2.02 Å) [SbO₆ octahedron, angles 77 to 100°]", "O1": "2 Sb at 2.02 Å and 1 Fe at 2.05 Å", "O2": "2 Sb at 2.00 Å and 1 Fe at 2.08 Å"}, "shortest_distances_of_other_pairs_Å": {"Fe–Sb": 3.13, "Sb–Sb": 3.15}, "lowest_mixture_of_other_formulas": [{"formula": "FeSbO4", "space_group": "I4_1md", "share_of_atoms": 0.667, "formation_energy_eV_per_atom": -1.607, "structure_is_from": "the Materials Project"}, {"formula": "SbO2", "space_group": "C2/c", "share_of_atoms": 0.333, "formation_energy_eV_per_atom": -1.499, "structure_is_from": "the Materials Project"}], "energy_above_that_mixture_meV_per_atom": 16}, "notes_on_the_results": {"notes": ["In r²SCAN+U the crystal comes out antiferromagnetic instead.", "Through its 6 O, Fe shares edges with 2 Sb, and corners with 8 Sb. Through its 6 O, Sb shares edges with 1 Fe and 1 Sb, and corners with 4 Fe and 4 Sb (Sb–O–Sb 132°).", "The formation energy is relative to ferromagnetic bcc Fe, rhombohedral Sb and O₂ molecules.", "Learned potentials relaxed some other structures of this formula and put them higher, and DFT didn't calculate them, so one may still be lower. The nearest are in space groups P321 and P-31m, and are estimated to lie about 25 and 70 meV per atom higher.", "The relaxed crystal is itself among the listed phases, one from the Materials Project, and the Materials Project or the COD lists a sample in its space group.", "The magnetic order is undecided, since the lowest states are too close to rank with confidence.", "Its electrons could fill whole bands, but these overlap the next by at least 1.14 eV."]}, "run_times": {"relaxation_and_ground_state": ["r²SCAN single point, 11 runs: from 9 s (18 atoms, 128 k-points, light settings) to 2.4 min (36 atoms, 216 k-points, spin-polarised) on 4 vCPUs, summing to 11 min.", "r²SCAN relaxation (18 atoms, 192 k-points, spin-polarised, 6 steps): 62 s on 4 vCPUs (Intel Xeon Platinum 8488C).", "r²SCAN single point with band energies (18 atoms, 432 k-points, bands at 121 k-points, spin-polarised): 47 s on 4 vCPUs (AMD EPYC 9R45).", "r²SCAN single point with density of states (18 atoms, 108 k-points, 864-point k-mesh for the density of states, spin-polarised): 28 s on 4 vCPUs (AMD EPYC 9R45).", "r²SCAN+SOC single point with density of states (18 atoms, 108 k-points, 864-point k-mesh for the density of states): 14 s on one H100 GPU.", "Together these used 53 vCPU-minutes and 14 s of an H100."]}}